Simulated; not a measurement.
{"formula": "Ce2PH4", "space_group": "R-3m", "property": "Bader charges", "method": {"name": "r²SCAN, with Bader's analysis of the density", "program": "our DFT code", "known_error": "In our tests on over 100 crystals, our DFT code's and VASP's mean charges of an element differed by 0.01 e in the median, and by about 0.3 e at most, in perchlorates, where our DFT code's match a calculation with all the electrons."}, "notes": ["A Bader charge is not an oxidation state: in a salt it's usually smaller, and in an alloy it also counts how the atoms share the space.", "Our own script averages the atoms' charges, and gives any maximum of the density on a bond between two like atoms of a non-metal or metalloid to those atoms.", "Electrons between the atoms, as in an electride, count as an atom's unless the density has a maximum there.", "The remaining notes are on the crystal's structure and ground state.", "r²SCAN leaves the 4f electron of trivalent Ce at the Fermi level, which can make an insulator a metal. A partly filled 4f shell has several states in r²SCAN, and a calculation can end in one that is up to 0.1 eV per atom above the lowest.", "r²SCAN can give a metal moments that are too large, or that the real one lacks, and can choose the wrong order."], "caution": "The crystal's structure or ground state is in some doubt; see the notes after the results.", "structure": {"cell": {"a": 3.908, "c": 21.22}, "sites": [["Ce", "6c", 0, 0, 0.2475], ["P", "3a", 0, 0, 0], ["H", "6c", 0, 0, 0.1351], ["H", "6c", 0, 0, 0.4323]], "relaxed_in": "r²SCAN", "starting_structure": "a calculated one from the Alexandria database"}, "values": {"mean_charges_e": {"Ce": 1.81, "P": -1.34, "H": -0.57}, "mean_basin_volumes_Å3": {"Ce": 18.6, "P": 24.7, "H": 7.9}}, "ground_state": {"method": "r²SCAN", "program": "our DFT code", "energy_above_hull_meV_per_atom": 32, "magnetic_order": "antiferromagnetic", "kind_of_order_is_decided_in_this_method": false}, "notes_on_the_results": {"notes": ["The remaining notes are on the crystal's structure and ground state.", "The magnetic order is undecided, since the lowest states are too close to rank with confidence."]}, "run_times": {"this_property": ["Our DFT code, r²SCAN single point with Bader charges (28 atoms, 400 k-points, spin-polarised): 7.6 min on 16 vCPUs (Intel Xeon)."]}}